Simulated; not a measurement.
{"formula": "MnB", "space_group": "Cmcm", "property": "shifts of the vibrations at Γ with pressure", "method": {"name": "harmonic modes at Γ, from force constants by displacements in r²SCAN, in cells with 2% less and more volume, with the shape and atoms relaxed, in the same magnetic order", "program": "The DFT code, with our own scripts for the modes and their slopes", "known_error": "In our only test on a metal, Sb, the slope was nearly twice the measured one, while in 14 insulators without moments, half of 62 measured slopes, all under 10 cm⁻¹ per GPa, were met within 0.4."}, "notes": ["A Grüneisen parameter is −d ln ν/d ln V, and a slope is that times the frequency over the bulk modulus, both at zero pressure and 0 K.", "In our tests on 20 non-magnetic metals in r²SCAN, 1.5 times the k-points along each axis changed the highest line's Grüneisen parameter by 3% or less in 18, and by 10 and 14% in the other two.", "In our tests, two codes' Grüneisen parameters differed by up to 0.15 for lines above 170 cm⁻¹, and mostly by up to 0.4 for those from 90 to 150, and none under 90 was compared.", "The k-points can move a metal's low modes far: in our tests a denser mesh raised one by half in one metal, and made a large imaginary one real in another.", "The remaining notes are on the crystal's structure and ground state.", "r²SCAN can give a metal moments that are too large, or that the real one lacks, and can choose the wrong order."], "caution": "Some of these results are doubtful; see the notes after them.", "structure": {"cell": {"a": 2.972, "b": 7.625, "c": 2.945}, "sites": [["Mn", "4c", 0, 0.1441, 0.25], ["B", "4c", 0, 0.4316, 0.25]], "relaxed_in": "r²SCAN", "starting_structure": "a calculated one from the Materials Cloud three-dimensional crystals database, as copied in the data set Massive Atomic Diversity"}, "values": {"highest_mode_slope_cm-1_per_GPa": 3.7, "highest_mode_gruneisen_parameter": 1.25, "least_gruneisen_parameter_of_modes_from_50_cm-1": null, "modes": [{"frequency_cm-1": 233, "symmetry": "B1g", "allowed_in": "Raman", "gruneisen_parameter": null, "slope_cm-1_per_GPa": null, "kinetic_energy_and_motion": "Mn 100%"}, {"frequency_cm-1": 277, "symmetry": "B3g", "allowed_in": "Raman", "gruneisen_parameter": 2.32, "slope_cm-1_per_GPa": 2.6, "kinetic_energy_and_motion": "Mn 99%"}, {"frequency_cm-1": 330, "symmetry": "Ag", "allowed_in": "Raman", "gruneisen_parameter": 2.41, "slope_cm-1_per_GPa": 3.2, "kinetic_energy_and_motion": "Mn 98%"}, {"frequency_cm-1": 487, "symmetry": "B1u", "allowed_in": "infrared", "gruneisen_parameter": 1.67, "slope_cm-1_per_GPa": 3.3, "kinetic_energy_and_motion": "B 84%, Mn 16%"}, {"frequency_cm-1": 509, "symmetry": "B2u", "allowed_in": "infrared", "gruneisen_parameter": 1.74, "slope_cm-1_per_GPa": 3.6, "kinetic_energy_and_motion": "B 84%, Mn 16%"}, {"frequency_cm-1": 553, "symmetry": "B1g", "allowed_in": "Raman", "gruneisen_parameter": 1.39, "slope_cm-1_per_GPa": 3.1, "kinetic_energy_and_motion": "B 100%"}, {"frequency_cm-1": 565, "symmetry": "B3u", "allowed_in": "infrared", "gruneisen_parameter": 1.69, "slope_cm-1_per_GPa": 3.8, "kinetic_energy_and_motion": "B 84%, Mn 16%"}, {"frequency_cm-1": 648, "symmetry": "Ag", "allowed_in": "Raman", "gruneisen_parameter": 1.38, "slope_cm-1_per_GPa": 3.6, "kinetic_energy_and_motion": "B 98%; stretches B–B"}, {"frequency_cm-1": 746, "symmetry": "B3g", "allowed_in": "Raman", "gruneisen_parameter": 1.25, "slope_cm-1_per_GPa": 3.7, "kinetic_energy_and_motion": "B 99%; stretches B–B"}], "bulk_modulus_GPa": 249, "percent_change_of_axes_for_1_percent_of_volume": {"a": 0.37, "b": 0.36, "c": 0.27}}, "ground_state": {"method": "r²SCAN", "program": "dft", "energy_above_hull_meV_per_atom": 11, "magnetic_order": "ferromagnetic"}, "notes_on_the_results": {"notes": ["The line at 233 cm⁻¹ moves too unevenly on the two sides to have a single slope. Squeezing and stretching give Grüneisen parameters of 1.34 and 0.03. Any other figure for such a line is the mean of the two sides', and counts as no value.", "If it's really a metal, free electrons largely hide the infrared lines.", "A separate calculation of its harmonic spectrum, by frozen waves, found no imaginary mode at its own wavevectors.", "The remaining notes are on the crystal's structure and ground state.", "The crystal lies 11 meV per atom above another structure of this formula, a measured one (COD 4003013) in space group Pnma."]}, "run_times": {"this_property": ["r²SCAN relaxation in a fixed cell, 6 runs (4 atoms, 6,318 k-points, spin-polarised): from 10 s (2 steps) to 22 s (3 steps) on 16 vCPUs (AMD EPYC), summing to 1.8 min.", "r²SCAN finite-difference Γ-point phonons with their ground state, 3 runs (4 atoms, 6,318 k-points, spin-polarised): 3.9 min each on 16 vCPUs (AMD EPYC), summing to 12 min.", "Together these used 3.6 vCPU-hours."]}}